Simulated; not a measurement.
{"formula": "MgZr5", "space_group": "Cmmm", "property": "relaxed structure and formation energy", "method": {"name": "r²SCAN", "program": "dft", "known_error": "On alloys and other crystals with few anions or none in our tests, it missed measured formation enthalpies by 0.05 eV per atom and volumes by 1.5% on average. Its competing phases and elements may have used any of our builds. Put on one zero, their energies agreed within 0.13 meV per atom in nine of ten, but about one magnetic run in fifty ended in another state."}, "notes": ["A learned potential took the relaxation's first steps, and DFT finished it. No distortion of lower symmetry was looked for, except any that an order of spins or orbitals brings, so the crystal may be unstable against one.", "The hull is built from a list of measured and predicted phases of these elements, in the same method. Most of those were relaxed by a learned potential and then loosely by DFT, which in a few left the potential's cell as it was.", "In our tests the cohesive energies of 22 transition metals missed by 0.4 eV per atom on average, and a compound carries its elements' errors in proportion.", "The states at the Fermi level are averaged over about 0.1 eV.", "A label such as Zr1 counts that element's sites, in the structure's order.", "The formation energy is relative to hcp Mg and ω-Zr (lower in r²SCAN than its usual form)."], "structure": {"cell": {"a": 4.53, "b": 13.495, "c": 4.492}, "sites": [["Mg", "2a", 0, 0, 0], ["Zr", "2c", 0.5, 0, 0.5], ["Zr", "4i", 0, 0.3326, 0], ["Zr", "4j", 0, 0.1662, 0.5]], "relaxed_in": "r²SCAN", "before_relaxation": {"source": "a calculated one from the Alexandria database", "space_group": "Cmmm", "cell": {"a": 4.504, "b": 13.589, "c": 4.469}, "sites": [["Mg", "2a", 0, 0, 0], ["Zr", "2c", 0.5, 0, 0.5], ["Zr", "4i", 0, 0.3328, 0], ["Zr", "4j", 0, 0.165, 0.5]]}}, "values": {"formation_energy_eV_per_atom": 0.053, "energy_above_hull_meV_per_atom": 60, "cohesive_energy_eV_per_atom": 4.97, "band_gap_eV": 0.0, "states_at_fermi_level_per_eV_per_atom": 1.04, "unenhanced_sommerfeld_coefficient_mJ_per_K2_per_mol_of_atoms": 2.46, "density_g_per_cm3": 5.81, "volume_Å3_per_atom": 22.89, "magnetic_order": "none", "dimensions_of_bonding": 3, "is_polar": false, "nearest_neighbours_Å": {"Mg–Zr": 3.17, "Zr–Zr": 3.18}, "neighbours": {"Mg": "12 Zr (4 at 3.17, 4 at 3.19 and 4 at 3.20 Å) [cuboctahedron]", "Zr1": "8 Zr at 3.19 Å and 4 Mg at 3.19 Å [cuboctahedron]", "Zr2": "10 Zr (4 at 3.18 and 6 at 3.19 Å) and 2 Mg at 3.20 Å [cuboctahedron]", "Zr3": "2 Mg at 3.17 Å and 10 Zr (2 at 3.18, 6 at 3.19 and 2 at 3.20 Å) [cuboctahedron]"}, "lowest_mixture_of_other_formulas": [{"formula": "Zr", "share_of_atoms": 0.667}, {"formula": "MgZr", "space_group": "P4/nmm", "share_of_atoms": 0.333, "formation_energy_eV_per_atom": -0.023, "structure_is_from": "OQMD"}], "energy_above_that_mixture_meV_per_atom": 60}, "notes_on_the_results": {"notes": ["Another structure of this formula, one from Alexandria in space group P4/mmm, lies 10 meV per atom below the crystal. That structure has a formation energy of 0.043 eV per atom and 23.1 Å³ per atom, and is listed with 6 atoms in its primitive cell. On its own mesh of k-points, that structure's gap is zero in r²SCAN.", "No lower state came from starting with parallel or opposed spins. The first, coarse run had moments, which died in the relaxation."]}, "run_times": {"relaxation_and_ground_state": ["The learned potential PET-MAD, first guess at the structure, which DFT may not use (6 atoms): 9 s on 4 vCPUs (AMD EPYC).", "r²SCAN single point, 18 runs: from 6 s (6 atoms, 240 k-points, light settings) to 29 s (12 atoms, 135 k-points, spin-polarised, light settings) on 4 vCPUs, summing to 5.4 min.", "r²SCAN relaxation, 2 runs (6 atoms, 270 k-points, spin-polarised, 6 steps): 10 to 12 s each on 16 vCPUs (AMD EPYC).", "r²SCAN single point with band energies (6 atoms, 288 k-points, bands at 261 k-points): 8 s on 16 vCPUs (AMD EPYC).", "Together these used 30 vCPU-minutes."]}}